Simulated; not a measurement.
{"formula": "BaSc2Si3O10", "space_group": "P2_1/m", "property": "vacancy", "of": {"defect": "Si vacancy", "site": ["Si", "4f", 0.3028, 0.5537, 0.7104], "charge": 0}, "method": {"name": "r²SCAN supercell, relaxed in a fixed cell", "program": "dft", "known_error": "In 25 pure metals the vacancy's energy was 0.3 eV from the measured one on average and up to 1.1 eV off, and five vacancies other than O's in compounds with a gap were 0.2 to 1.1 eV too low; no alloy or metallic compound was checked, and of magnetic compounds only two oxides, whose O vacancies were 0.3 and 0.9 eV too high."}, "notes": ["It is in a supercell of 128 atoms that repeats every 10.7 Å.", "In the compound the chemical potential of Si is at most its element's, and wherever it is lower, the vacancy costs less by as much.", "Only the neutral defect was calculated, though in a crystal with a gap a charged one may cost less.", "An element's sites are numbered in the order in which the structure lists them.", "The remaining notes are on the crystal's structure and ground state.", "The gap in r²SCAN is typically 20 to 30% too narrow, by our tests."], "caution": "Some of these results are doubtful; see the notes after them.", "structure": {"cell": {"a": 5.281, "b": 11.948, "c": 6.602, "beta": 107.19}, "sites": [["Ba", "2e", 0.2396, 0.25, 0.4758], ["Sc", "4f", 0.1518, 0.6018, 0.1777], ["Si", "2e", 0.427, 0.25, 0.0121], ["Si", "4f", 0.3028, 0.5537, 0.7104], ["O", "2e", 0.1238, 0.25, 0.8614], ["O", "2e", 0.6539, 0.25, 0.8928], ["O", "4f", 0.102, 0.5424, 0.8577], ["O", "4f", 0.1482, 0.6116, 0.4865], ["O", "4f", 0.4566, 0.0608, 0.6989], ["O", "4f", 0.4587, 0.1424, 0.1686]], "relaxed_in": "r²SCAN", "starting_structure": "a measured one from the Crystallography Open Database"}, "values": {"formation_energy_with_its_atom_put_in_its_element_eV": 12.69, "element_as": "Si (space group Fd-3m)", "change_of_net_moment_muB": 0.0}, "ground_state": {"method": "r²SCAN", "program": "dft", "energy_above_hull_meV_per_atom": 0, "magnetic_order": "none"}, "notes_on_the_results": {"notes": ["Of the sites that DFT relaxed, the cheapest is Si2. With no atom moved, it would take 18.66 eV in a run without spin, and perhaps far less with spin.", "Relaxing moves the nearest atoms: 4 O by between 0.94 Å inwards and 0.32 Å outwards. That counts only the distance from the site, and the whole move is up to 1.38 Å. The distances that shorten by 0.4 Å or more, to under 3.6 Å, are 1 O–Sc from 3.35 to 2.12 Å, 2 O–O from 2.70 to 1.43 Å, 1 O–Sc from 4.00 to 2.92 Å, 1 O–Sc from 3.39 to 2.94 Å, 1 O–Sc from 3.57 to 3.02 Å, 1 O–Sc from 4.50 to 3.08 Å and 4 more, which may include new bonds. One further Sc atom moves by 0.9 Å.", "The crystal's gap in r²SCAN is 5.42 eV, and the vacancy leaves 2.0 electrons in it, about 1.3 eV above the valence band, and 2.0 empty states in it, about 4.8 eV above the valence band, and 2.0 empty states in it, about 5.1 eV above the valence band. Further empty levels lie down to about 0.2 eV under the conduction band, and further filled levels lie up to about 0.1 eV above the valence band.", "A learned potential (PET-OMat) gave DFT its first guesses. It also pushed the atoms around this vacancy to look for other minima, and the lowest that it reached in that way led DFT to the form that counts. Such a search can miss a still lower one. 19 further starting structures for DFT had a new bond or two between the vacancy's anions, or one anion moved into the empty site. Those gave no clearly lower form. Also relaxed: Si1 from a pushed guess, 0.18 eV higher (its largest move is O's 1.64 Å, its shortest new contact is O–O at 1.42 Å and its highest filled level lies about 0.9 eV above the valence band); Si2 from a starting structure with bonded anions, 0.48 eV higher (its largest move is O's 1.68 Å, its shortest new contact is O–O at 1.40 Å and its highest filled level lies about 1.2 eV above the valence band); Si1 from a starting structure with an anion in the empty site, 0.49 eV higher (its largest move is O's 1.85 Å, its shortest new contact is O–O at 1.42 Å and its highest filled level lies about 0.8 eV above the valence band); Si1 from a starting structure with bonded anions, 0.58 eV higher; Si1 from a starting structure with an anion in the empty site, 0.61 eV higher; Si2 from a starting structure with an anion in the empty site, 0.66 eV higher; Si2 from a starting structure with an anion in the empty site, 0.81 eV higher; Si1 from a starting structure with bonded anions, 1.21 eV higher; Si2 from a starting structure with bonded anions, 1.38 eV higher; Si1 from a starting structure with bonded anions, 1.47 eV higher; Si2 from a starting structure with bonded anions, 1.79 eV higher; Si2 from a starting structure with bonded anions, 1.81 eV higher; and 4 more."]}, "run_times": {"this_property": ["The learned potential PET-OMat, relaxations of a supercell with a vacancy (127 atoms, 2 defect positions): 6.9 min on 16 vCPUs (AMD EPYC).", "r²SCAN relaxation in a fixed cell, 27 runs (4 k-points): from 33 s (127 atoms, 9 steps) to 2.8 min (127 atoms, 17 steps) on 16 vCPUs (AMD EPYC), summing to 42 min.", "r²SCAN single point, 49 runs: from 16 s (32 atoms, 48 k-points) to 75 s (127 atoms, 12 k-points) on 16 vCPUs (AMD EPYC), summing to 39 min.", "r²SCAN single point (32 atoms, 16 k-points): 16 s on 4 vCPUs (AMD EPYC).", "Together these used 23 vCPU-hours.", "Its runs, timed or not, include those on the perfect crystal, but not any shared ones behind its element's energy."]}}